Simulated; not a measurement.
{"material": "amorphous SiO₂/largely crystalline HfO₂ with an oxide layer of 75% Mo and 25% Ta", "family": "dipole layers between amorphous silica and largely crystalline hafnia", "design": {"dopant": "Ta", "codopant": "Mo", "share": 75}, "added_cations_1e14_per_cm2": {"Mo": 5.44, "Ta": 1.81}, "method": "Learned potentials made this structure. NEP89 quenched the two films, and PET-MAD relaxed them, and then, with every mass set to 25 u, melted the middle of the stack at 5000 K, held it at 3200 K for 4.5 ps, cooled it to 1400 K in 9 ps and then to 100 K, and relaxed it. r²SCAN at 500 eV (PAW, Γ point, dipole correction) then relaxed it for up to 12 steps, towards 0.12 eV/Å. Atoms tagged 0 stayed where the potentials put them, and those tagged 2 moved as one body. The undoped stacks' and crystalline oxides' values were calculated beforehand in the DFT code, with the same PAW files. A threshold shift is the vacuum step of a blank, which is the same stack with a layer of HfO₂, less this stack's.", "check_against_measurements": "This method missed its check: for six elements, differences between mean shifts were 0.32 V off, where 0.25 was allowed and predicting no change gives 0.44. That supports a large change's direction, and not its size. The other quantities are unchecked. No measured shift was compared for Mo.", "limits": "There is no silicon channel, gate metal or fixed charge, and the layer was put at the interface by hand. The potentials have no explicit long-range electrostatics. PET-MAD's energies favour large dipoles more than r²SCAN's do, so it probably exaggerates differences between layers. The slab's free faces can set its gap. The melt's height is fixed by an assumed volume for each oxide, which the added thickness mostly repeats.", "note": "This is one small glass. Its step scatters from glass to glass by 0.6 to 1.2 V, depending on the layer, so only the mean of many is a prediction. A state's shares are as the DFT code divides it among the atoms, and another division would give other shares.", "zero_of_the_shifts": "The blank only adds HfO₂ to HfO₂, which should shift nothing, yet its vacuum step lies 0.26 ± 0.05 V from that of the stack with no layer, for an unknown cause. So the zero of these shifts is unsure by about that much, and those from the blank were mostly more negative than the measured ones.", "threshold_shift_of_all_cells_V": {"mean": -0.42, "standard_error": 0.08, "cells": 127, "mean_from_the_stack_with_no_layer": -0.156}, "r2SCAN": {"vacuum_step_hafnia_less_silica_eV": -0.707, "slab_gap_eV": 2.025, "highest_filled_state_shares": {"O": 0.95, "Si": 0.0, "Hf": 0.05, "Mo": 0.0, "Ta": 0.0}, "lowest_empty_state_shares": {"O": 0.37, "Si": 0.0, "Hf": 0.02, "Mo": 0.58, "Ta": 0.02}, "threshold_shift_V": -0.209, "largest_force_left_eV_per_angstrom": 0.089, "dopants": {"Mo": {"effective_coordination_number": 3.8, "oxygen_bond_angstrom": 1.768, "share_of_its_oxygens_on_Si": 0.16, "share_of_its_oxygens_on_Hf": 0.48}, "Ta": {"effective_coordination_number": 4.37, "oxygen_bond_angstrom": 1.904, "share_of_its_oxygens_on_Si": 0.22, "share_of_its_oxygens_on_Hf": 0.44}}, "Si_O_Si_bridges": 45, "oxygens_on_one_Si": 6, "O_O_bonds": 0}, "structure_from_the_learned_potentials": {"cell_angstrom": [10.5, 10.5, 31.0], "elements": "O O O O O O O O O O Si O O Si O Si O Si Si Si O O Si O Si Si O O O O O O O O O Si Si Si Si O O O O Si Si Si Si O O O O O O Si O Si Si Si O Si Si O O O Si O O O O O O O O O Hf O O Hf O O O O Hf Hf O Hf Hf O O O O O O O Hf Hf Hf O O O Hf O O O O Hf O O O O O Hf Hf O O O O Hf O O O Hf Hf O O Hf Hf O O O Hf O Hf O O Hf Hf O Hf O Hf O O O O Mo O O Mo O O Mo O Ta O O Mo Ta O O O O Mo Mo O O O O O O O O O O O", "tags": "1111110101100110011011001100011111101000000011001010110101000101010000002122121222221111211211111221122111122212122222112121221122222111112122111111111111111111111111111111111", "positions_angstrom": [[1.694, 4.91, 11.682], [2.962, 6.43, 13.162], [0.166, 2.05, 11.242], [1.527, 0.387, 9.86], [9.822, 4.443, 11.089], [0.256, 3.62, 13.547], [4.453, 9.65, 6.961], [10.103, 1.036, 13.524], [8.537, 1.467, 6.512], [8.611, 6.71, 11.034], [3.219, 5.357, 11.956], [7.376, 3.233, 5.199], [0.946, 4.693, 7.201], [3.929, 2.486, 12.545], [5.965, 0.076, 10.741], [6.876, 3.673, 9.123], [5.668, 2.308, 6.724], [6.501, 0.803, 12.095], [1.568, 1.931, 10.395], [7.638, 4.477, 6.24], [7.46, 4.678, 10.177], [6.976, 2.118, 9.572], [7.037, 1.801, 5.984], [3.736, 7.984, 9.02], [10.476, 2.304, 14.469], [0.015, 10.292, 9.671], [4.227, 7.091, 6.613], [0.634, 2.072, 6.793], [2.06, 8.692, 7.094], [9.762, 10.169, 11.109], [4.037, 4.103, 12.541], [4.016, 6.012, 10.707], [8.015, 1.382, 12.05], [2.304, 2.026, 17.787], [10.101, 6.127, 13.048], [10.15, 5.696, 7.225], [8.575, 6.577, 12.663], [1.544, 3.213, 7.53], [5.978, 0.838, 9.371], [6.539, 0.26, 5.607], [0.088, 8.867, 8.927], [5.784, 6.479, 8.59], [7.687, 3.846, 7.738], [4.573, 2.698, 7.85], [6.382, 8.436, 12.518], [4.882, 7.119, 9.857], [0.469, 8.68, 7.345], [9.09, 5.178, 6.1], [5.782, 7.899, 11.046], [5.279, 3.87, 8.765], [6.348, 9.991, 13.016], [10.352, 9.984, 6.569], [2.87, 2.106, 11.357], [9.608, 1.041, 11.986], [9.738, 0.863, 8.699], [0.238, 4.76, 12.392], [5.798, 6.813, 6.982], [8.912, 5.4, 10.167], [4.536, 1.378, 8.806], [9.944, 0.983, 7.099], [3.575, 8.362, 7.431], [7.895, 8.016, 12.946], [6.461, 5.6, 6.153], [1.22, 1.896, 15.391], [6.073, 9.755, 6.824], [5.468, 2.003, 12.357], [9.519, 5.755, 8.718], [6.605, 8.215, 6.672], [3.15, 3.108, 7.19], [6.627, 10.364, 8.24], [1.504, 2.949, 9.118], [10.481, 7.232, 6.828], [4.655, 1.381, 23.983], [8.902, 4.278, 17.786], [1.152, 8.102, 25.373], [1.15, 9.356, 23.79], [6.864, 3.784, 16.071], [6.401, 5.518, 24.273], [9.211, 2.578, 15.47], [1.155, 6.63, 23.985], [6.401, 4.143, 25.743], [8.148, 9.358, 23.79], [9.902, 5.519, 24.273], [4.654, 2.85, 25.375], [9.975, 2.748, 21.901], [1.227, 3.845, 21.726], [10.057, 6.452, 20.405], [10.052, 5.268, 22.114], [8.152, 6.633, 23.983], [5.039, 5.635, 15.058], [1.611, 7.521, 20.791], [1.155, 4.105, 23.793], [3.32, 4.419, 18.534], [7.582, 5.469, 13.391], [6.629, 1.294, 20.336], [1.01, 9.228, 21.69], [9.84, 1.328, 20.424], [2.904, 1.703, 25.8], [2.902, 4.144, 25.751], [6.039, 10.298, 19.0], [8.146, 3.987, 21.691], [9.897, 1.704, 25.8], [2.904, 6.954, 25.801], [6.486, 5.243, 22.132], [2.996, 2.664, 21.597], [3.585, 8.765, 17.767], [3.463, 10.174, 19.114], [6.402, 9.394, 25.748], [8.152, 1.386, 23.974], [4.652, 6.633, 23.981], [4.454, 7.525, 19.318], [9.9, 0.268, 24.274], [3.004, 6.27, 19.983], [6.401, 6.952, 25.8], [9.902, 6.954, 25.799], [4.658, 9.357, 23.788], [4.649, 4.106, 23.792], [2.902, 0.268, 24.273], [9.685, 8.085, 21.435], [2.656, 10.461, 21.993], [1.151, 1.381, 23.99], [4.68, 3.815, 21.772], [4.654, 8.102, 25.373], [9.901, 0.053, 22.16], [2.902, 9.395, 25.742], [8.152, 2.852, 25.369], [2.676, 0.978, 20.273], [6.546, 0.191, 22.039], [8.152, 4.11, 23.787], [6.407, 1.701, 25.797], [8.151, 8.103, 25.374], [9.9, 4.146, 25.744], [6.404, 0.266, 24.272], [2.779, 5.245, 22.083], [6.085, 4.998, 18.408], [6.348, 6.431, 20.142], [7.975, 9.256, 21.718], [8.261, 5.511, 20.273], [1.152, 2.854, 25.377], [1.106, 2.524, 19.949], [2.903, 5.516, 24.278], [9.897, 9.395, 25.745], [6.687, 7.875, 21.409], [3.205, 7.711, 15.847], [0.898, 4.322, 17.1], [6.73, 5.338, 15.116], [1.129, 5.018, 19.913], [0.907, 10.474, 20.081], [6.84, 9.135, 17.902], [7.384, 7.709, 18.829], [6.366, 2.76, 21.812], [1.72, 3.616, 18.389], [0.37, 6.989, 15.713], [3.064, 1.618, 15.819], [5.468, 7.732, 13.674], [9.657, 1.734, 18.162], [0.797, 7.533, 17.255], [5.408, 3.394, 17.973], [3.558, 10.473, 16.312], [3.105, 9.177, 13.54], [8.088, 9.86, 17.001], [7.443, 6.569, 16.026], [8.574, 2.744, 17.215], [3.704, 7.747, 14.18], [2.345, 6.899, 18.076], [4.318, 2.898, 16.472], [3.491, 1.866, 13.971], [1.366, 9.192, 17.265], [6.906, 2.152, 17.968], [8.314, 10.5, 20.109], [4.9, 2.448, 19.619], [8.192, 2.588, 20.18], [4.678, 5.285, 20.477], [5.446, 8.644, 16.88], [10.04, 7.163, 18.49]]}, "structure_after_r2SCAN": {"cell_angstrom": [10.5, 10.5, 31.0], "elements": "O O O O O O O O O O Si O O Si O Si O Si Si Si O O Si O Si Si O O O O O O O O O Si Si Si Si O O O O Si Si Si Si O O O O O O Si O Si Si Si O Si Si O O O Si O O O O O O O O O Hf O O Hf O O O O Hf Hf O Hf Hf O O O O O O O Hf Hf Hf O O O Hf O O O O Hf O O O O O Hf Hf O O O O Hf O O O Hf Hf O O Hf Hf O O O Hf O Hf O O Hf Hf O Hf O Hf O O O O Mo O O Mo O O Mo O Ta O O Mo Ta O O O O Mo Mo O O O O O O O O O O O", "tags": "1111110101100110011011001100011111101000000011001010110101000101010000002122121222221111211211111221122111122212122222112121221122222111112122111111111111111111111111111111111", "positions_angstrom": [[1.701, 5.063, 11.661], [2.983, 6.56, 13.174], [0.158, 2.098, 11.226], [1.521, 0.396, 9.886], [9.83, 4.512, 11.09], [0.271, 3.758, 13.508], [4.453, 9.65, 6.961], [10.083, 1.17, 13.53], [8.537, 1.467, 6.512], [8.585, 6.765, 10.967], [3.224, 5.483, 11.97], [7.376, 3.233, 5.199], [0.946, 4.693, 7.201], [3.907, 2.604, 12.515], [5.964, 0.121, 10.761], [6.876, 3.673, 9.123], [5.668, 2.308, 6.724], [6.483, 0.888, 12.105], [1.561, 1.95, 10.399], [7.638, 4.477, 6.24], [7.459, 4.676, 10.181], [6.978, 2.118, 9.557], [7.037, 1.801, 5.984], [3.736, 7.984, 9.02], [10.421, 2.473, 14.446], [0.011, 10.296, 9.682], [4.227, 7.091, 6.613], [0.634, 2.072, 6.793], [2.06, 8.692, 7.094], [9.757, 10.22, 11.126], [4.041, 4.216, 12.521], [4.052, 6.094, 10.729], [8.003, 1.45, 12.04], [2.33, 2.488, 17.787], [10.103, 6.27, 12.992], [10.15, 5.696, 7.225], [8.588, 6.734, 12.598], [1.544, 3.213, 7.53], [5.978, 0.838, 9.371], [6.539, 0.26, 5.607], [0.088, 8.867, 8.927], [5.784, 6.479, 8.59], [7.687, 3.846, 7.738], [4.573, 2.698, 7.85], [6.428, 8.556, 12.454], [4.909, 7.164, 9.852], [0.469, 8.68, 7.345], [9.09, 5.178, 6.1], [5.822, 7.989, 10.99], [5.279, 3.87, 8.765], [6.324, 10.082, 13.034], [10.352, 9.984, 6.569], [2.873, 2.192, 11.323], [9.598, 1.107, 11.988], [9.738, 0.863, 8.699], [0.248, 4.897, 12.367], [5.798, 6.813, 6.982], [8.894, 5.425, 10.159], [4.536, 1.378, 8.806], [9.944, 0.983, 7.099], [3.575, 8.362, 7.431], [7.98, 8.216, 12.814], [6.461, 5.6, 6.153], [1.139, 2.142, 15.426], [6.073, 9.755, 6.824], [5.436, 2.079, 12.351], [9.519, 5.755, 8.718], [6.605, 8.215, 6.672], [3.15, 3.108, 7.19], [6.627, 10.364, 8.24], [1.504, 2.949, 9.118], [10.481, 7.232, 6.828], [4.693, 1.929, 23.833], [8.961, 4.674, 17.578], [1.191, 8.65, 25.223], [1.188, 9.904, 23.64], [6.809, 4.186, 15.993], [6.439, 6.066, 24.122], [9.108, 2.826, 15.351], [1.193, 7.179, 23.835], [6.439, 4.691, 25.593], [8.187, 9.906, 23.64], [9.94, 6.067, 24.123], [4.692, 3.398, 25.224], [9.999, 3.288, 21.781], [1.255, 4.369, 21.59], [10.094, 7.0, 20.267], [10.105, 5.815, 21.956], [8.19, 7.182, 23.832], [4.906, 5.985, 15.145], [1.642, 8.05, 20.661], [1.194, 4.653, 23.643], [3.39, 4.908, 18.361], [7.548, 5.696, 13.357], [6.662, 1.801, 20.162], [1.054, 9.772, 21.544], [9.876, 1.848, 20.306], [2.942, 2.251, 25.65], [2.94, 4.692, 25.601], [6.069, 10.748, 18.858], [8.181, 4.511, 21.535], [9.936, 2.252, 25.65], [2.942, 7.502, 25.65], [6.529, 5.773, 21.981], [3.032, 3.21, 21.441], [3.618, 9.223, 17.657], [3.46, 10.606, 19.015], [6.44, 9.942, 25.598], [8.191, 1.934, 23.824], [4.69, 7.181, 23.831], [4.496, 8.007, 19.181], [9.938, 0.816, 24.123], [3.037, 6.788, 19.879], [6.439, 7.5, 25.65], [9.94, 7.502, 25.649], [4.696, 9.905, 23.638], [4.688, 4.654, 23.642], [2.94, 0.816, 24.123], [9.724, 8.633, 21.277], [2.693, 11.006, 21.836], [1.189, 1.929, 23.84], [4.72, 4.336, 21.636], [4.692, 8.65, 25.222], [9.939, 0.591, 22.016], [2.941, 9.943, 25.592], [8.19, 3.4, 25.219], [2.715, 1.505, 20.096], [6.587, 0.724, 21.885], [8.19, 4.658, 23.637], [6.445, 2.249, 25.647], [8.19, 8.651, 25.224], [9.939, 4.694, 25.594], [6.443, 0.814, 24.122], [2.797, 5.792, 21.923], [6.097, 5.44, 18.282], [6.393, 6.936, 19.985], [8.01, 9.789, 21.571], [8.315, 6.026, 20.116], [1.19, 3.402, 25.227], [1.111, 3.068, 19.834], [2.941, 6.064, 24.127], [9.935, 9.943, 25.595], [6.746, 8.398, 21.22], [3.187, 8.132, 15.728], [0.993, 4.741, 16.907], [6.627, 5.731, 15.052], [1.174, 5.532, 19.729], [0.939, 11.004, 19.936], [6.857, 9.615, 17.728], [7.412, 8.177, 18.628], [6.4, 3.293, 21.625], [1.773, 4.148, 18.275], [0.327, 7.528, 15.584], [3.014, 1.998, 15.803], [5.595, 7.755, 13.605], [9.722, 2.139, 18.044], [0.815, 8.059, 17.113], [5.414, 3.858, 17.795], [3.611, 10.897, 16.291], [3.372, 9.286, 13.296], [8.084, 10.357, 16.808], [7.392, 6.955, 15.916], [8.596, 3.106, 17.126], [3.808, 7.89, 14.122], [2.346, 7.407, 17.969], [4.273, 3.325, 16.326], [3.391, 2.069, 13.935], [1.373, 9.712, 17.104], [6.923, 2.585, 17.872], [8.347, 11.02, 19.962], [4.907, 2.893, 19.433], [8.238, 3.109, 20.028], [4.716, 5.801, 20.346], [5.459, 9.097, 16.719], [10.062, 7.728, 18.356]]}, "run_times": ["melt and quench of 2 cells with the learned potential PET-MAD, 64 runs (175 atoms): 2,414 to 6,155 s each on 4 vCPUs (AMD EPYC, Intel Xeon).", "r²SCAN relaxation, 128 runs (175 atoms): 132 to 1,248 s each on 16 vCPUs (AMD EPYC, Intel Xeon).", "HSE06 single point, 4 runs (175 atoms): 655 to 1,782 s each on 16 vCPUs (AMD EPYC, Intel Xeon)."]}